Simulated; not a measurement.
{"molecule": "SiH2Br2", "what": "The cross section and rate for the ionisation of dibromosilane by electrons, with its polarisability, in the gas", "formula": "H2Br2Si", "about": "Each species is calculated as one molecule in vacuum, in its lowest form found. Molecules are chosen to fill series, and some have never been made.", "series": ["The ions of MH2Br2, in the gas", "The ions of SiBr2X2, in the gas", "The ions of SiH2X2, in the gas", "The ions of SiHₙBr2, in the gas", "The ions of SiH₄₋ₙBrₙ, in the gas", "The ions of SiH2Brₙ, in the gas"], "method": {"structure": "The lowest form found of the neutral, a singlet, from starts that the learned potential OrbMol-v2 proposed. It was relaxed in ωB97X-D3(BJ), in PySCF.", "cross_section": "The binary-encounter-Bethe (BEB) model of Kim and Rudd (Phys. Rev. A 50, 3954), a formula with no fitted constant, on the binding and kinetic energies of Hartree–Fock orbitals from PySCF 2.15.1. Those are in def2-TZVP. The level with the largest share (94%) of the orbital that ωB97X-D3(BJ)'s ion lacks is moved to ωB97M-V's vertical ionisation energy, as is any that lies above that, and the others keep Hartree–Fock's energies, which are often too deep. The rates depend strongly on those levels, so they're rougher than the peak. It's the total over all the ions that a collision gives, but leaves out excitation followed by autoionisation. Orbitals of like energies are listed together. Atoms beyond Ne have that basis uncontracted, and SBKJC core potentials, after Huo and Kim (Chem. Phys. Lett. 319, 576). Ionisation from those cores is left out.", "on_G₀W₀'s_levels": "The same sum, on ωB97X-D3(BJ)'s orbitals in that basis, with their binding energies from PySCF's G₀W₀ (density-fitted, by analytic continuation), and with no level moved. Each estimates a band of the photoelectron spectrum, without spin–orbit coupling, though beyond about 20 eV a real band often breaks up into satellites. Levels that DFT puts deeper than 40 eV only keep DFT's energies, and are marked so. A level's make-up is Löwdin's, in the free atoms' orbitals.", "dipole_and_polarisability": "ωB97M-V without its VV10 term, in PySCF, with all electrons in x2c-TZVPPall and diffuse functions. The polarisability is the electronic part alone, from the dipole in small static fields."}, "checks_against_measurements": ["On 13 measured peak cross sections of main-group molecules (etchants, CO2 and halides of Si, Ga, Ge and Sn), BEB on Hartree–Fock's levels is off by a mean of 1.54 Å² (20.6%), and it misses the limits that were set beforehand (20% in values, 50% in their differences, and 85% of those with the right sign). Its mean signed error is -9.8%, and its largest is 3.71 Å². Its differences between related molecules are 38% off, and 10 of the 11 that are clearly not zero have the right sign. On those 13, BEB on G₀W₀'s levels is off by 22.7%, and misses the limits too. On 7 more (alcohols, oxides of nitrogen and C2H2), which are too few to judge, the two are off by 12.5% and 20.6%, or 16.1% and 19.5% with a rough value for SiMe4.", "The rates, and the cross sections away from the peak, aren't checked.", "On 240 measured photoelectron bands up to 20 eV, of 50 small closed-shell molecules with no metal (matched in order), G₀W₀ is off by a mean of 0.24 eV (1.6%) and at most 1.0 eV, which passes the limit of 3% that was set beforehand. On 58 measured first bands of closed shells, many with heavy atoms, G₀W₀ is off by a mean of 0.15 eV (1.3%) and at most 0.5 eV, which passes the limit of 3% that was set beforehand. Radicals' aren't checked.", "On 16 measured polarisabilities (of hydrides, halides, three metallocenes and OsO4), ωB97M-V is off by a mean of 0.31 Å³ (3.6%), which passes the limit of 6% that was set beforehand, as do its trends. Its mean signed error is -2.2%, and its largest is 0.93 Å³. Its differences between related molecules are 11% off, and 23 of the 23 that are clearly not zero have the right sign."], "doubts": ["Some of these results are doubtful; see the notes after them."], "vertical_ionisation_energy_eV": {"ωB97M-V": 10.83, "PBE0-D3(BJ)": 10.5, "r²SCAN-D4": 10.31, "B2GP-PLYP-D3(BJ)": 10.75, "CCSD(T)": 10.91}, "Hartree–Fock_orbitals_[binding_eV,kinetic_eV,electrons]": [[11.4, 19.0, 2, "moved to the ionisation energy"], [11.5, 18.5, 2], [11.9, 18.0, 4], [13.9, 17.9, 2], [14.3, 16.1, 2], [14.9, 13.9, 2], [19.6, 11.5, 2], [28.3, 13.4, 2], [29.0, 11.8, 2]], "BEB_cross_section_Å²": {"12 eV": 0.242, "15 eV": 1.87, "20 eV": 4.91, "30 eV": 8.63, "50 eV": 11.2, "70 eV": 11.3, "100 eV": 10.6, "200 eV": 7.9, "500 eV": 4.4, "1000 eV": 2.61}, "its_peak": {"eV": 62, "Å²": 11.4}, "BEB_rate_coefficient_for_Maxwellian_electrons_m³_per_s": {"kT = 2 eV": {"value": 2.6e-16, "with_the_methods'_highest_and_lowest_ionisation_energies": [2.5e-16, 2.9e-16]}, "kT = 3 eV": {"value": 2.4e-15, "with_the_methods'_highest_and_lowest_ionisation_energies": [2.4e-15, 2.6e-15]}, "kT = 5 eV": {"value": 1.7e-14, "with_the_methods'_highest_and_lowest_ionisation_energies": [1.7e-14, 1.8e-14]}, "kT = 10 eV": {"value": 8.6e-14, "with_the_methods'_highest_and_lowest_ionisation_energies": [8.6e-14, 8.9e-14]}}, "on_G₀W₀'s_levels": {"G₀W₀_levels_[binding_eV,kinetic_eV,electrons,make-up]": [[11.0, 19.0, 4, "88% Br 4p"], [11.4, 18.2, 4, "94% Br 4p"], [13.4, 17.9, 2, "78% Br 4p"], [13.6, 15.9, 2, "53% Br 4p, 24% Si 3p"], [14.1, 13.8, 2, "40% H 1s, 40% Si 3p"], [18.3, 11.6, 2, "38% Si 3s, 27% H 1s"], [24.3, 13.7, 2, "87% Br 4s"], [25.0, 11.9, 2, "80% Br 4s"]], "BEB_cross_section_Å²": {"12 eV": 0.397, "15 eV": 2.3, "20 eV": 5.56, "30 eV": 9.57, "50 eV": 12.1, "70 eV": 12.2, "100 eV": 11.4, "200 eV": 8.43, "500 eV": 4.67, "1000 eV": 2.77}, "its_peak": {"eV": 60, "Å²": 12.3}, "BEB_rate_coefficient_for_Maxwellian_electrons_m³_per_s": {"kT = 2 eV": 3.1e-16, "kT = 3 eV": 2.8e-15, "kT = 5 eV": 1.9e-14, "kT = 10 eV": 9.6e-14}, "agreement": "Its first level, at 10.99 eV, is within 1% of ωB97M-V's vertical ionisation energy without its spin–orbit shift. Its peak is 8% above that on Hartree–Fock's levels, and its rate at kT = 3 eV is 17% above theirs."}, "in_ωB97M-V": {"dipole_moment_D": 1.07, "mean_polarisability_Å³": 10.3}, "atoms_in_ωB97X-D3(BJ)_Å": "Si 0.000 0.000 0.000; H -0.042 1.090 -0.987; H -0.879 0.251 1.153; Br 2.066 -0.210 0.724; Br -0.647 -1.858 -0.982", "notes_on_the_results": {"doubts": ["In PBE0-D3(BJ) and r²SCAN-D4, SiH2Br2⁺ at the neutral's structure slid away from the electronic state that it started in."]}, "run_times": ["ωB97X-D3(BJ) relaxations of a neutral species, with its vibrations, and its single points in four functionals and with spin–orbit coupling, and its ions at that structure, its Hartree–Fock orbitals and its dipole in small fields, in PySCF (5 atoms): 257 s on 4 vCPUs (AMD EPYC).", "ωB97X-D3(BJ) single points of a neutral and its cation, with the neutral's Hartree–Fock orbitals and G0W0 levels, in PySCF (5 atoms): 28 s on 4 vCPUs (AMD EPYC)."]}